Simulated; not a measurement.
{"formula": "NaGe3P3", "space_group": "Pmc2_1", "property": "the gap and the moments in a hybrid functional", "method": {"name": "a hybrid functional, starting from the crystal as relaxed in r²SCAN", "program": "dft", "settings": {"hybrid": "PBE0"}, "run_in": "PBE0", "as_run": ["The DFT code calculated the crystal as relaxed in r²SCAN, with no atom moved, in PBE0, which has 25% exact exchange at every range, with the rest of exchange and correlation from PBE."], "in_general": "Bands and any moments are made self-consistent in the hybrid from the ground state's magnetic order, with atoms held and without spin–orbit coupling. The less a crystal screens, the more exact exchange it needs. In our tests against 125 nonmagnetic solids' measured gaps, HSE06 was mostly nearer where PBE0 gave under 5 eV, which averaged 0.5 too wide. PBE0 was nearer above. Beyond 6.5 eV both fell short. The DFT code gives the levels and the moments, and our own scripts find the band edges among them."}, "notes": ["The DFT code calculated the crystal as relaxed in r²SCAN, with no atom moved, in PBE0, which has 25% exact exchange at every range, with the rest of exchange and correlation from PBE."], "values": {"band_gap_by_PBE0_in_eV": 2.45}, "structure": {"cell": {"a": 3.63, "b": 8.412, "c": 10.444}, "sites": [["Na", "2a", 0, 0.1345, 0], ["Ge", "2a", 0, 0.2053, 0.2854], ["Ge", "2a", 0, 0.502, 0.8508], ["Ge", "2b", 0.5, 0.317, 0.5853], ["P", "2a", 0, 0.2725, 0.7209], ["P", "2b", 0.5, 0.129, 0.4226], ["P", "2b", 0.5, 0.434, 0.9875]], "relaxed_in": "r²SCAN", "starting_structure": "a measured one from the Crystallography Open Database"}, "notes_on_the_results": {"notes": ["Band gap (PBE0): 2.45 eV, indirect, from a point near k = (0, 0, 0.44) to the zone-boundary point k = (0.5, 0, 0). The least direct gap is 2.71 eV, at a point near k = (0, 0, 0.44). r²SCAN's own gap is 1.39 eV, from the zone-boundary point k = (0, 0.5, 0) to the zone-boundary point k = (0.5, 0, 0), and its least direct gap is 1.70 eV. Here k is in the reciprocal axes of the conventional cell."]}, "run_times": {"this_calculation": ["PBE0 single point with band energies (14 atoms, 48 k-points, bands at 2 k-points): 55 s on 16 vCPUs (AMD EPYC)."]}}